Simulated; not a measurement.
{"formula": "AuGeP", "space_group": "C2", "property": "second-order optical susceptibility", "method": {"name": "r²SCAN perturbation theory to third order, for the electrons at low frequency with the ions held", "program": "The DFT code, with our own scripts for the figures over directions", "known_error": "In our tests on CdTe, ZnGeP₂, GaAs and ZnO, whose gaps in r²SCAN are under 1.5 eV, the largest entries were 1.2, 1.2, 1.35 and 3.2 times those measured with infrared light (ZnO's by Zu et al., arXiv:2304.14532), and a smaller entry was far rougher."}, "notes": ["The response has local fields but no excitons, and keeps r²SCAN's own gap, which is about 0.8 eV on its k-mesh, though a mesh can miss the band edges.", "d is half of χ⁽²⁾, in Voigt's notation with x along a, y along b and z normal to both. Symmetry, and Kleinman's at low frequency, gives the entries that aren't listed, and all change sign in the inverted crystal.", "A powder's d is Kurtz and Perry's root mean square over orientations, which ignores phase matching. The largest d is a size, without its sign.", "The values leave out spin–orbit coupling."], "caution": "The crystal's structure or ground state is in some doubt; see the notes after the results.", "structure": {"cell": {"a": 7.347, "b": 6.091, "c": 6.162, "beta": 119.51}, "sites": [["Au", "4c", 0.2456, 0, 0.2577], ["Ge", "4c", 0.1901, 0.381, 0.0845], ["P", "4c", 0.1723, 0.1295, 0.579]], "relaxed_in": "r²SCAN", "starting_structure": "a guess, made by putting other elements into another crystal's structure, and relaxing or resizing it with learned potentials"}, "values": {"powder_d_pm_per_V": 162, "largest_d_with_pump_and_harmonic_polarised_alike_pm_per_V": 276, "light_polarised_for_that_d": "at θ = 34° from z and φ = 93° from x", "d_pm_per_V": {"d23": -249, "d16": 89.7, "d22": 68.5, "d14": 12.2}, "refractive_indices_for_light_polarised": {"at θ = 52° from z and φ = 0° from x": 3.66, "at θ = 38° from z and φ = 180° from x": 4.768, "along b": 4.856}, "miller_ratio_pm_per_V": 0.024}, "ground_state": {"method": "r²SCAN", "program": "dft", "energy_above_hull_meV_per_atom": 35, "magnetic_order": "none"}, "notes_on_the_results": {"notes": ["Miller's ratio is the powder's d over the cube of the mean linear susceptibility. The run bounds its own numerical error at 2.14 pm/V in an entry of d.", "The remaining notes are on the crystal's structure and ground state.", "The crystal lies 35 meV per atom above another structure of this formula, one from our own calculations in space group Cc.", "In r²SCAN, a gap as narrow as this crystal's is often half the real one, or less."]}, "run_times": {"this_property": ["r²SCAN DFPT Raman tensors and χ⁽²⁾ with their ground state (6 atoms, 100 k-points, 1,690-point k-mesh for the density and further k-points of its own for the field's response): 8.9 min on 16 vCPUs (AMD EPYC)."]}}